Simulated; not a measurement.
{"formula": "Ti13Co8Al9", "space_group": "R3m", "property": "Bader charges", "method": {"name": "r²SCAN, with Bader's analysis of the density", "program": "our DFT code", "known_error": "In our tests on over 100 crystals, our DFT code's and VASP's mean charges of an element differed by 0.01 e in the median, and by about 0.3 e at most, in perchlorates, where our DFT code's match a calculation with all the electrons."}, "notes": ["Sites are numbered by element in the order of the structure's list, and are given only where an element's atoms differ by 0.05 e or more.", "A Bader charge is not an oxidation state: in a salt it's usually smaller, and in an alloy it also counts how the atoms share the space.", "Our own script averages the atoms' charges, and gives any maximum of the density on a bond between two like atoms of a non-metal or metalloid to those atoms.", "Electrons between the atoms, as in an electride, count as an atom's unless the density has a maximum there.", "The remaining notes are on the crystal's structure and ground state.", "r²SCAN can give a metal moments that are too large, or that the real one lacks, and can choose the wrong order."], "caution": "The crystal's structure or ground state is in some doubt; see the notes after the results.", "structure": {"cell": {"a": 8.414, "c": 20.676}, "sites": [["Ti", "3a", 0, 0, 0], ["Ti", "9b", 0.123, 0.877, 0.3389], ["Ti", "9b", 0.1369, 0.8631, 0.6882], ["Ti", "9b", 0.1736, 0.8264, 0.8269], ["Ti", "9b", 0.2054, 0.7946, 0.2155], ["Co", "3a", 0, 0, 0.1204], ["Co", "3a", 0, 0, 0.6235], ["Co", "9b", 0.1658, 0.8342, 0.9534], ["Co", "9b", 0.1688, 0.8312, 0.4542], ["Al", "3a", 0, 0, 0.2386], ["Al", "3a", 0, 0, 0.4486], ["Al", "3a", 0, 0, 0.7792], ["Al", "9b", 0.1585, 0.8415, 0.0806], ["Al", "9b", 0.215, 0.785, 0.5666]], "relaxed_in": "r²SCAN", "starting_structure": "a calculated one from the Materials Project"}, "values": {"mean_charges_e": {"Ti": 1.14, "Co": -2.97, "Al": 0.99}, "charges_of_unlike_sites_e": {"Ti1": 1.18, "Ti2": 1.06, "Ti3": 1.09, "Ti4": 1.2, "Ti5": 1.19, "Co1": -3.11, "Co2": -2.38, "Co3": -2.92, "Co4": -3.15, "Al1": 0.88, "Al2": 0.86, "Al3": 1.26, "Al4": 0.89, "Al5": 1.08}, "mean_basin_volumes_Å3": {"Ti": 11.1, "Co": 23.5, "Al": 10.1}}, "ground_state": {"method": "r²SCAN", "program": "our DFT code", "energy_above_hull_meV_per_atom": 0, "magnetic_order": "ferrimagnetic", "kind_of_order_is_decided_in_this_method": false}, "notes_on_the_results": {"notes": ["The remaining notes are on the crystal's structure and ground state.", "The magnetic order is undecided, since the lowest states are too close to rank with confidence.", "In its magnetic order, a distortion shifts atoms by up to 0.02 Å, which is averaged out in the structure that is given."]}, "run_times": {"this_property": ["Our DFT code, r²SCAN single point with Bader charges (30 atoms, 6×6×6 k-mesh, spin-polarised): 16 min on 16 vCPUs (Intel Xeon)."]}}